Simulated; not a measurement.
{"formula": "Na2CaHfO4", "space_group": "P2/m", "property": "band gap", "method": {"name": "HSE06, without phonons or spin–orbit coupling, but for the values that name the coupling", "program": "dft", "known_error": "In our tests on crystals other than halides to which it gave 4 to 6 eV, HSE06 missed 14 measured band gaps by 0.4 eV on average, nearly always too narrow, and 28 edges of absorption by as much, either way."}, "notes": ["The change that spin–orbit coupling makes to the gap is from HSE06 made self-consistent with it."], "values": {"band_gap_eV": 5.34, "gap_type": "direct", "valence_top_at": "Γ", "conduction_bottom_at": "Γ", "least_direct_gap_eV": 5.34, "band_gap_with_spin_orbit_eV": 5.34, "least_direct_gap_with_spin_orbit_eV": 5.34}, "structure": {"cell": {"a": 5.774, "b": 3.257, "c": 5.772, "beta": 109.57}, "sites": [["Na", "1a", 0, 0, 0], ["Na", "1e", 0.5, 0.5, 0], ["Ca", "1f", 0, 0.5, 0.5], ["Hf", "1g", 0.5, 0, 0.5], ["O", "2m", 0.2709, 0, 0.7089], ["O", "2n", 0.286, 0.5, 0.2909]], "relaxed_in": "r²SCAN", "starting_structure": "a calculated one from the Alexandria database"}, "ground_state": {"method": "r²SCAN", "program": "dft", "energy_above_hull_meV_per_atom": 38, "band_gap_eV": 4.27, "band_gap_with_spin_orbit_eV": 4.27, "magnetic_order": "none"}, "run_times": {"this_property": ["HSE06 single point with band energies (8 atoms, 54 k-points, bands at 7 k-points): 13 s on 16 vCPUs (Intel Xeon).", "HSE06 single point (8 atoms, 45 k-points): 18 s on 16 vCPUs (AMD EPYC).", "HSE06+SOC single point (8 atoms, 45 k-points): 37 s on 16 vCPUs (Intel Xeon).", "Together these used 18 vCPU-minutes."]}}